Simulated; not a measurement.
{"formula": "Ba2InO3Br", "space_group": "P4/nmm", "property": "lattice thermal conductivity", "of": {"temperature_K": 600}, "method": {"name": "the phonons' Boltzmann equation with three-phonon, four-phonon and isotope scattering, and wave-like tunnelling between branches, on forces from r²SCAN", "program": "The DFT code, phono3py 4.13 and FourPhonon 1.3, with our own scripts for the force constants", "known_error": "In our tests near 300 K, some in PBEsol, crystals that were too anharmonic for this method or had imaginary modes came out at 0.3 to 4 times the measured value."}, "notes": ["The crystal is taken as perfectly ordered, and any mixing of its elements on one kind of site, as in a solid solution, would usually lower the conductivity, and greatly if their masses differ widely.", "An element's sites are numbered in the order in which the structure lists them.", "Wavevectors q are in the reciprocal axes of the conventional cell.", "The remaining notes are on the crystal's structure and ground state.", "The gap in r²SCAN is typically 20 to 30% too narrow, by our tests."], "caution": "Some of these results are doubtful; see the notes after them.", "values": {"conductivity_W_per_m_K": null}, "structure": {"origin_choice": 2, "cell": {"a": 4.26, "c": 15.612}, "sites": [["Ba", "2c", 0.25, 0.25, 0.0912], ["Ba", "2c", 0.25, 0.25, 0.3374], ["In", "2c", 0.25, 0.25, 0.7947], ["O", "2c", 0.25, 0.25, 0.9284], ["O", "4f", 0.75, 0.25, 0.2277], ["Br", "2c", 0.25, 0.25, 0.5779]], "relaxed_in": "r²SCAN", "starting_structure": "a calculated one from the Materials Project"}, "ground_state": {"method": "r²SCAN", "program": "dft", "energy_above_hull_meV_per_atom": 0, "magnetic_order": "none"}, "notes_on_the_results": {"notes": ["The conductivity isn't settled, since at 600 K the calculated widths of its phonons are on average 15.0% of their frequencies, counting none as over 100%, and we trust this perturbation theory only up to 8%. Without four-phonon scattering, whose calculated rates are unsure once they are so high, the mean width would be 6.4%. The fitted force constants give no imaginary phonon.", "The solution itself came to 1.06 W/(m K), as a mean over directions. That and the figures below may be far off, and count as no values. In our tests, crystals that were too anharmonic mostly came out at 0.4 to 0.9 times their measured conductivities, but CuI at 4 times. The force constants were fitted to the forces in 72 randomly displaced supercells, with Born charges found by perturbation theory with r²SCAN.", "By direction, the solution came to 1.30 W/(m K) in the plane of a and b, and 0.57 along c.", "The heat capacity is 1.99 MJ/(m³ K). In displacements as large as classical thermal motion's, the cubic forces are 25% of the harmonic ones. The strongest bonds set that figure, which says little of a loosely held atom. Over all the modes, most of which carry little heat, the phonons' widths are on average 15.0% of their frequencies, and would be 6.4% without four-phonon scattering. Four-phonon collisions make 31% of the scattering of those that carry the heat.", "Half of the heat is carried by phonons below 48 cm⁻¹, and nine tenths below 358, in a spectrum that reaches 617. Half is carried by free paths of over 4.2 nm, in modes that hold 1.6% of the heat capacity. Half is carried by phonons that are faster than 2.0 km/s, and half by those that live longer than 2.3 ps. These medians follow whichever modes still carry the heat, so more scattering can raise them. Those figures are of the mean over directions. In the worst one, half of the heat is carried by modes that hold 0.13% of the heat capacity, and the carriers' velocities have a median component that way of 1.2 km/s, and their lifetimes a median of 6.8 ps. In the best, those are 1.3%, 1.8 km/s and 1.9 ps.", "By frequency, in steps of 50 cm⁻¹ from zero, the shares of the heat are 52, 16, 8, 4, 4, 3, 2, 3, 2 and 4%, with 1% above 500. By branch, counted from the lowest at each wavevector, the first 6 carry 21, 20, 10, 4, 3 and 1%, and the other 36 together 41%.", "These are the 8 modes with the largest shares of the heat on this mesh of 507 wavevectors, each with its number of equivalent wavevectors, its frequency, speed and lifetime, and their joint share: branch 3 at q = (1/13, 0, 0), ×4, 26 cm⁻¹, 4.2 km/s, 9.9 ps, 4.9%; branch 1 at q = (1/13, 0, 0), ×4, 14 cm⁻¹, 2.3 km/s, 29 ps, 4.2%; branch 2 at q = (1/13, 0, 0), ×4, 18 cm⁻¹, 3.0 km/s, 10 ps, 2.6%; branch 2 at q = (1/13, 0, 1/3), ×8, 24 cm⁻¹, 2.5 km/s, 6.6 ps, 2.4%; branch 1 at q = (1/13, 1/13, 0), ×4, 17 cm⁻¹, 2.0 km/s, 23 ps, 2.3%; branch 2 at q = (1/13, 1/13, 0), ×4, 19 cm⁻¹, 2.3 km/s, 14 ps, 2.0%; branch 2 at q = (1/13, 1/13, 1/3), ×8, 23 cm⁻¹, 1.9 km/s, 11 ps, 2.0%; branch 2 at q = (2/13, 1/13, 0), ×8, 31 cm⁻¹, 2.7 km/s, 6.1 ps, 1.9%. The modes nearest Γ also stand for the longer waves that the mesh misses, so their shares, and those of the lowest frequencies, depend on the mesh. The four-phonon rates are sampled at random, so the lifetime and share of a mode that is scattered mostly that way can be far off.", "It would be 45% higher without four-phonon scattering, the same with one isotope of each element, and the same by relaxation times, which treat every collision as resisting the flow. Tunnelling between modes gives 36% of it, or 0.38 W/(m K), which is left out of the shares of the heat above. Our own correction for the longest sound waves, which phono3py's mesh samples poorly, gives 7% of the conductivity. In grains of 100 nm, whose walls scatter every phonon, it is 0.98 W/(m K), or 92% as much. That includes 0.38 W/(m K) of tunnelling, which was calculated again with the walls' scattering added to the modes' widths. Of the heat in those grains, tunnelling aside, half is carried below 58 cm⁻¹ and nine tenths below 374, and the lowest three branches carry 45%. With tunnelling, the conductivity within such a grain is 1.21 W/(m K) along a, 1.21 along b and 0.53 along c. Tunnelling isn't calculated again for the mean values without four-phonon scattering and with one isotope of each element, but is held at 0.38 W/(m K).", "By the fitted force constants, the lowest optical mode at Γ is 38 cm⁻¹, moving the atoms mostly perpendicular to c, with 54% of its kinetic energy on Ba (37% on Ba2 and 17% on Ba1), 23% on In and 16% on Br; and the lowest mode of the waves that double the cell, at Z, is 20 cm⁻¹, moving the atoms mostly perpendicular to c, with 58% of its kinetic energy on Ba (36% on Ba1 and 22% on Ba2) and 24% on In. Under 40 cm⁻¹ the fit can be off by tens of cm⁻¹, and can hide a weak instability. A mode can be low because its atoms are heavy, so these shares needn't show which atom is held most loosely.", "At 600 K its phonons are strongly damped. Heat then also shifts their frequencies, which is left out, and can change the value by a third or more.", "A separate calculation of its harmonic spectrum, by frozen waves, found no imaginary mode at its own wavevectors."]}, "run_times": {"this_property": ["Drawing of randomly displaced supercells: 1 s on 4 vCPUs (AMD EPYC).", "r²SCAN single point, 38 runs: from 8 s (70 atoms, 3 k-points) to 21 s (70 atoms, 2×2×2 k-mesh) on 16 vCPUs (AMD EPYC), summing to 8.0 min.", "r²SCAN single point, 38 runs: from 13 s (42 atoms, 3 k-points) to 35 s (56 atoms, 4 k-points) on 4 vCPUs (AMD EPYC), summing to 13 min.", "r²SCAN DFPT permittivity and Born charges with their ground state (14 atoms, 50 k-points, further k-points of its own for the field's response): 19 s on 16 vCPUs (AMD EPYC).", "phono3py and FourPhonon, phonon Boltzmann transport with three-phonon scattering and randomly sampled four-phonon processes, after a fit of force constants to given forces (14 atoms, 507 three-phonon q-points): 2.7 min on 16 vCPUs (AMD EPYC).", "Together these used 3.8 vCPU-hours."]}}